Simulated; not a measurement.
{"formula": "Li2PrIrH8", "space_group": "P-3m1", "property": "band gap", "method": {"name": "HSE06, without phonons or spin–orbit coupling, but for the values that name the coupling", "program": "our DFT code", "known_error": "In our tests on nine compounds of Pd, Pt or Ir without moments, none an oxide, fluoride or chloride, HSE06 missed the measured gap by 0.3 eV on average, either way."}, "notes": ["If this gap lies between the filled and the empty d levels of Ir, excitations within that shell can absorb light far below it.", "Real 4f levels can lie within the gap, and absorb light below it.", "The remaining notes are on the crystal's structure and ground state.", "Pr is calculated as trivalent, with its 4f electrons held in the core, so their moment and levels are left out. Its PAW file is pslibrary's, regenerated with an added f projector that was set by agreement with VASP.", "The ground state's values with spin–orbit coupling are our DFT code's without it, plus the changes that VASP finds in r²SCAN, since our DFT code can't add it with our PAW files that hold 4f electrons in the core."], "caution": "Some of these results are doubtful; see the notes after them.", "structure": {"cell": {"a": 4.504, "c": 6.252}, "sites": [["Li", "2d", "1/3", "2/3", 0.3836], ["Pr", "1a", 0, 0, 0], ["Ir", "1b", 0, 0, 0.5], ["H", "2d", "1/3", "2/3", 0.0541], ["H", "6i", 0.1705, 0.8295, 0.6578]], "relaxed_in": "r²SCAN", "starting_structure": "a calculated one from the Alexandria database"}, "values": {"band_gap_eV": 2.58, "gap_type": "indirect", "valence_top_at": "Γ", "conduction_bottom_at": "M", "least_direct_gap_eV": 2.91, "least_direct_gap_at": "A", "band_gap_with_spin_orbit_eV": 2.58, "least_direct_gap_with_spin_orbit_eV": 2.81}, "ground_state": {"method": "r²SCAN", "program": "our DFT code", "energy_above_hull_meV_per_atom": 14, "band_gap_eV": 2.08, "band_gap_with_spin_orbit_eV": 2.08, "magnetic_order_without_4f_moments": "none"}, "notes_on_the_results": {"notes": ["Spin–orbit coupling doesn't change the gap in VASP's r²SCAN on this structure, and so is taken not to change HSE06's. That is only an estimate. The least direct gap with it is estimated in the same way. The coupling can't be added in our DFT code, since our PAW files with 4f electrons in the core are only scalar-relativistic."]}, "run_times": {"this_property": ["Our DFT code, HSE06 single point with band energies (12 atoms, 100 k-points, bands at 1 k-point): 21 s on 16 vCPUs (Intel Xeon)."]}}